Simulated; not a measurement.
{"formula": "Hf3GeO8", "space_group": "I-42m", "property": "point defect", "of": {"defect": "Nb on Hf's site", "site": ["Hf", "4d", 0, 0.5, 0.25]}, "method": {"name": "r²SCAN supercell at one k-point, searched from several starting structures in PBEsol, relaxed in VASP, given its energies by single points in our DFT code, corrected for its size, and set against HSE06's band edges", "program": "VASP 6.6.1 for the supercells' structures, with our DFT code for their energies, our DFT code for the band edges and the permittivity, and pydefect 0.10.1 for the correction", "known_error": "Twenty donors' levels were 0.15 eV from measured ones on average, but the seven deeper than 0.1 eV were 0.4 off and the worst 1.4; formation energies were 0.5 eV off for Schottky and Frenkel pairs, nearly all in halides, and a like calculation of neutral oxygen vacancies was 0.8 eV off. All those tests but the oxygen vacancies' had VASP's energies for the supercells, and not our DFT code's. The cells weren't relaxed again in our DFT code, which would usually change the energies only slightly. A capture's relaxation and emission peak are more sensitive to that."}, "notes": ["Where Nb has a partly filled d or f shell, its levels are less sure, since r²SCAN misplaces such a shell.", "Each charge's spin was chosen in PBEsol, at a k-point that splits degenerate levels, so a higher one may be the true one. Only the nearest neighbours are listed, so longer bonds may be left out. HSE06 often makes so wide a gap too narrow, by a few tenths of an eV or, in the widest, by over 2 eV, so levels may lie further from one edge or both than is given, and one just inside the true gap may be missed. The edges' error also passes into the formation energies of charged states, and of those with a shallow or localised carrier.", "The remaining notes are on the crystal's structure and ground state.", "The gap in r²SCAN is typically 20 to 30% too narrow, by our tests."], "caution": "Some of these results are doubtful; see the notes after them.", "values": {"host_band_gap_eV": 6.38, "stable_charges": [1, 0, -1], "further_charges_may_be_stable": true, "transition_levels": [{"charges": "+1/0", "above_valence_band_eV": 4.11, "below_conduction_band_eV": 2.27}, {"charges": "0/-1", "above_valence_band_eV": 4.63, "below_conduction_band_eV": 1.75}], "formation_energy_with_fermi_level_at_valence_band_top_eV": {"+1": -3.32, "0": 0.8, "-1": 5.43}, "formation_energy_with_fermi_level_in_mid_gap_eV": -0.13, "growth_for_these_energies": {"favours_the_defect": "most", "chemical_potentials_from_elements_at_0_K_eV": {"Nb": -3.16, "Hf": -5.84}, "in_equilibrium_with": ["the phases into which the crystal would decompose, in its place", "elemental Ge", "solid HfGeO₄ from the Materials Project", "solid Nb₂O₅ from the Materials Project"]}, "unpaired_electrons": {"+1": 0, "0": 1, "-1": 2}, "capture_of_a_carrier": {"charge_before": 0, "captures": "hole", "zero_phonon_line_eV": 4.11, "relaxation_energy_eV": 0.94, "mean_phonon_energy_meV": 78, "huang_rhys_factor": 12.1, "classical_barrier_to_nonradiative_capture_eV": 2.67, "emission_peak_if_radiative_eV": 3.17, "emission_width_at_300_K_eV": 0.67}}, "structure": {"cell": {"a": 4.984, "c": 10.442}, "sites": [["Hf", "2a", 0, 0, 0], ["Hf", "4d", 0, 0.5, 0.25], ["Ge", "2b", 0, 0, 0.5], ["O", "8i", 0.1966, 0.1966, 0.1599], ["O", "8i", 0.2148, 0.2148, 0.4113]], "relaxed_in": "r²SCAN", "starting_structure": "a calculated one from the Materials Project"}, "ground_state": {"method": "r²SCAN", "program": "our DFT code", "energy_above_hull_meV_per_atom": 12, "magnetic_order": "none"}, "notes_on_the_results": {"notes": ["Charges from +1 to −3 were calculated, in a supercell of 60 atoms whose images lie 9.5 Å apart. There, at one mean-value k-point, away from Γ, VASP relaxed 19 defect structures with PBEsol, and then, with r²SCAN, the best at each charge that the defect held. A relaxation stops, often at its first step in the second functional, once it is predicted to gain under 4 meV more in the first or 8 meV in the second, and that gain is counted. One that runs out of steps may have up to 50 meV left. The size correction (after Kumagai and Oba) uses a static permittivity of 15 to 26 by axis. Of two sites it is on the one that is lowest at a charge of +1, by 0.53 eV in PBEsol. Its other charges were started only there, and on another site its levels may differ.", "Aligned by the mean electrostatic potential, HSE06's valence-band top lies 0.73 eV below r²SCAN's, and its conduction-band bottom 0.47 eV above r²SCAN's, whose gap is 5.18 eV with the supercell's settings. These values leave out spin–orbit coupling, which narrows the ground state's gap by 0.04 eV. Unless it is said below, a deep level stays put while those edges move, so its depth changes by that edge's shift.", "The formation energies and levels are from single points in our DFT code with r²SCAN, at the same k-point, on the structures that VASP relaxed: the perfect cell's and the defect's at charges of +1, 0, −1, −2 and −3. The elements' energies are our DFT code's too, as the chemical potentials are. The structures, the spins, the orbitals that decide which states count and the relaxation that follows a capture are VASP's. So are r²SCAN's own gap and band edges above, and the energy by which the perfect crystal traps a carrier, which therefore compares only roughly with the energies here.", "At a charge of +1, it has 8 O at 1.94 to 2.48 Å, where Hf had 8 O at 2.03 to 2.45 Å. At a charge of 0, with one unpaired electron and 91% of the atoms' spin on one Nb, it has 8 O at 2.01 to 2.55 Å, where Hf had 8 O at 2.03 to 2.45 Å. At a charge of −1, with two unpaired electrons and 90% of the atoms' spin on one Nb, it has 8 O at 2.13 to 2.48 Å, where Hf had 8 O at 2.03 to 2.45 Å. At a charge of −3, with two unpaired electrons and 90% of the atoms' spin on one Nb, it has 8 O at 2.11 to 2.53 Å, where Hf had 8 O at 2.03 to 2.45 Å.", "These energies put the crystal 12 meV per atom above its competing phases of other formulas, which is within the functional's error, so it is taken as level with them, which narrows the chemical potentials' range or fixes them.", "At a charge of 0 the defect can capture a hole from the valence-band top, which frees 4.11 eV. The atoms then move, by 1.5 amu^½ Å in mass-weighted distance, and give 0.94 eV to phonons, so the emission peaks at 3.17 eV. Of that relaxation, 0.41 eV is the correction for the cell's size, mostly for the ions' polarisation beyond it. The motion and its forces are only those within the cell. By the forces that set off that motion, the phonons' mean energy is 78 meV, and so the Huang–Rhys factor is 12. That makes the band 0.64 eV wide at half its height in the cold, and 0.67 eV at 300 K. The two states' parabolas cross 2.7 eV up, which is the classical barrier to capture without light. Any error in HSE06's gap passes into these energies. Stiff modes rule the phonons' mean energy, so the Huang–Rhys factor is a lower bound. The hole is taken from its band's edge, though by this method it first traps itself in this crystal, by 0.49 eV, which would lower the zero-phonon line by as much. In our tests in GaN, this method's emission peaks were 0.15 to 0.9 eV too low.", "At a charge of −3, but for the move of the conduction-band bottom to HSE06's, electrons are bound hardly more deeply than in the perfect crystal, if at all, and may lie on the host. So that charge isn't counted. Whether a charge more negative than −1 is stable isn't known, since that turns on an energy that this method can't give.", "These numbers aren't settled, and are only for information. With the Fermi level at the valence-band top, the formation energy came out at 11.49 eV at a charge of −2 and 16.46 eV at −3. Counted from the valence-band top, the runs put the level (−1/−3) at 5.51 eV.", "O₂ is taken as no richer than at 1000 K and 1 bar, and all else is at 0 K. With the Fermi level less than 3.32 eV above the valence-band top, or less than 0.95 eV below the conduction-band bottom, its energy is below zero, so it would form until it had pushed the Fermi level back."]}, "run_times": {"this_property": ["Our DFT code, HSE06 single point with band energies (12 atoms, 75 k-points, bands at 6 k-points): 70 s on 16 vCPUs (AMD EPYC).", "Our DFT code, r²SCAN single point with band energies (12 atoms, 147 k-points, bands at 4 k-points): 12 s on 4 vCPUs (Intel Xeon Platinum 8259CL).", "Our DFT code, r²SCAN DFPT Γ-point phonons, permittivity and Born charges with their ground state (12 atoms, 75 k-points, further k-points of its own for the field's response): 65 s on 4 vCPUs (Intel Xeon 6975P-C).", "pydefect, finite-size charge corrections, 23 runs: 1 to 4 s each on 4 vCPUs, summing to 66 s.", "Our DFT code, r²SCAN single point, 6 runs (60 atoms, 1 k-point): from 27 s (charged cell) to 46 s (spin-polarised, charged cell) on 4 vCPUs (Intel Xeon), summing to 3.9 min.", "Its runs, timed or not, include those on the perfect crystal, and any on an element, but not those behind its hull of competing phases."]}}